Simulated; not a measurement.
{"formula": "Ni4Pt15Cu", "space_group": "P4/mmm", "property": "Bader charges", "method": {"name": "r²SCAN, with Bader's analysis of the density", "program": "our DFT code", "known_error": "In our tests on over 100 crystals, our DFT code's and VASP's mean charges of an element differed by 0.01 e in the median, and by about 0.3 e at most, in perchlorates, where our DFT code's match a calculation with all the electrons."}, "notes": ["A Bader charge is not an oxidation state: in a salt it's usually smaller, and in an alloy it also counts how the atoms share the space.", "Our own script averages the atoms' charges, and gives any maximum of the density on a bond between two like atoms of a non-metal or metalloid to those atoms.", "Electrons between the atoms, as in an electride, count as an atom's unless the density has a maximum there.", "The values leave out spin–orbit coupling.", "The remaining notes are on the crystal's structure and ground state.", "r²SCAN can give a metal moments that are too large, or that the real one lacks, and can choose the wrong order."], "structure": {"cell": {"a": 3.854, "c": 19.272}, "sites": [["Ni", "2g", 0, 0, 0.2014], ["Ni", "2g", 0, 0, 0.3999], ["Pt", "1c", 0.5, 0.5, 0], ["Pt", "2e", 0, 0.5, 0.5], ["Pt", "2h", 0.5, 0.5, 0.2002], ["Pt", "2h", 0.5, 0.5, 0.4001], ["Pt", "4i", 0, 0.5, 0.1008], ["Pt", "4i", 0, 0.5, 0.3], ["Cu", "1a", 0, 0, 0]], "relaxed_in": "r²SCAN", "starting_structure": "a calculated one from the Alexandria database"}, "values": {"mean_charges_e": {"Ni": 0.56, "Pt": -0.18, "Cu": 0.5}, "mean_basin_volumes_Å3": {"Ni": 9.8, "Pt": 15.8, "Cu": 9.9}}, "ground_state": {"method": "r²SCAN", "program": "our DFT code", "energy_above_hull_meV_per_atom": 13, "magnetic_order": "antiferromagnetic"}, "run_times": {"this_property": ["Our DFT code, r²SCAN single point with Bader charges (40 atoms, 432 k-points, spin-polarised): 10 min on 16 vCPUs (Intel Xeon)."]}}